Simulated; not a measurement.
{"series": "Crystals in Pmmn with 2+4 Ni and 2 X in the primitive cell: Hall coefficients", "what_changes": "the element X, and at times its site or the structure's type", "about": "These values are gathered from the members' own records, and the series may have further members that aren't given here. A pair of members is compared in the methods that have both. The methods disagree on it if two put it in opposite orders, each by more than any stated margin, and it's otherwise too close to tell if one is within that margin. Signs are counted likewise. A percentage is null where the mean size is within the margin. Agreement between methods doesn't show that they're right.", "quantities": [{"quantity": "the mean weak-field Hall coefficient at 295 K, for equal mean free paths, in 1e-10 m³/C", "methods_and_checks": ["Plane-wave PAW DFT, on perfect crystals at zero pressure, some of which may really be disordered, or stable only at another pressure or temperature. The main method is r²SCAN. Every method takes the main one's 0 K lattice. The transport is semiclassical, and the scattering isn't calculated: all states are assumed to have equal paths. The mean is a third of the Hall tensor's trace, and is negative for electrons. Our Hall coefficients missed their lab check, which was fixed beforehand for equal paths. In 15 nonmagnetic compounds at room temperature, two of them silicides and none an aluminide, the main method's differed from the measured ones by a median 59%, with one sign wrong, and 5 of 14 elements' signs were wrong too. For equal times the compounds' differed by 57%, with no sign wrong. With the phonons' own scattering they differed by 39%, with no sign wrong, in the 14 that gave a value. Most of the measurements are of films or were read off figures, and three doubtful ones were left out. Other studies of three of our worst misses, which we looked for only afterwards, differ from those used by up to tenfold and lie nearer to ours, so these figures may overstate our errors up to twofold."], "members": [{"member": "NbNi3 (Pmmn)", "note": "In HSE06 the program warned of a possible lower state, with a gap or unpaired spins, though true metals can get that warning too. None was searched for. For a field along at least one axis, the Hall coefficient's sign depends on the scattering. In r²SCAN its ρλ differs 2.2-fold between directions, so a polycrystal's Hall coefficient can lie far from this mean.", "r²SCAN": 1.86, "PBEsol": 1.77, "LAK": 1.88, "HSE06": 1.84, "r²SCAN with spin–orbit coupling": 1.92}, {"member": "MoNi3 (Pmmn)", "note": "In HSE06 the program warned of a possible lower state, with a gap or unpaired spins, though true metals can get that warning too. None was searched for. For a field along at least one axis, the Hall coefficient's sign depends on the scattering. In r²SCAN its ρλ differs 6-fold between directions, so a polycrystal's Hall coefficient can lie far from this mean.", "r²SCAN": 0.689, "PBEsol": 0.757, "LAK": 0.6, "HSE06": 0.503, "r²SCAN with spin–orbit coupling": 0.66}, {"member": "Ni3Sn (Pmmn)", "note": "In HSE06 the program warned of a possible lower state, with a gap or unpaired spins, though true metals can get that warning too. None was searched for. The mean Hall coefficient's sign depends on the scattering: r²SCAN's for equal paths is the opposite of that for equal times and the phonons' own scattering in r²SCAN, and so may be wrong. In r²SCAN its bands' parts of the mean Hall coefficient for equal paths nearly cancel, so unequal scattering could change even its sign.", "r²SCAN": -0.465, "PBEsol": -0.469, "LAK": -0.473, "HSE06": -0.346, "r²SCAN with spin–orbit coupling": -0.438}, {"member": "Ni3Sb (Pmmn)", "note": "In HSE06 the program warned of a possible lower state, with a gap or unpaired spins, though true metals can get that warning too. None was searched for. In r²SCAN its bands' parts of the mean Hall coefficient for equal paths nearly cancel, so unequal scattering could change even its sign.", "r²SCAN": 0.135, "PBEsol": 0.11, "LAK": 0.172, "HSE06": 0.179, "r²SCAN with spin–orbit coupling": 0.145}, {"member": "TaNi3 (Pmmn)", "note": "In HSE06 the program warned of a possible lower state, with a gap or unpaired spins, though true metals can get that warning too. None was searched for. In r²SCAN its ρλ differs 2.5-fold between directions, so a polycrystal's Hall coefficient can lie far from this mean.", "r²SCAN": 1.14, "PBEsol": 1.21, "LAK": 1.04, "HSE06": 0.757, "r²SCAN with spin–orbit coupling": 0.992}], "agreement": {"margin": 0.05, "all methods": {"on_each_member's_sign": {"agree": 5, "disagree": 0}, "on_each_pair's_order": {"agree": 10, "disagree": 0}}, "PBEsol against r²SCAN": {"on_each_member's_sign": {"agree": 5, "disagree": 0}, "on_each_pair's_order": {"agree": 10, "disagree": 0}, "mean_difference": 0.0038, "mean_absolute_difference_as_percent_of_the_mean_size": 6.0, "mean_absolute_difference_in_changes_between_members_as_percent_of_their_mean_size": 7.3}, "LAK against r²SCAN": {"on_each_member's_sign": {"agree": 5, "disagree": 0}, "on_each_pair's_order": {"agree": 10, "disagree": 0}, "mean_difference": -0.028, "mean_absolute_difference_as_percent_of_the_mean_size": 5.9, "mean_absolute_difference_in_changes_between_members_as_percent_of_their_mean_size": 6.8}, "HSE06 against r²SCAN": {"on_each_member's_sign": {"agree": 5, "disagree": 0}, "on_each_pair's_order": {"agree": 10, "disagree": 0}, "mean_difference": -0.0852, "mean_absolute_difference_as_percent_of_the_mean_size": 17.5, "mean_absolute_difference_in_changes_between_members_as_percent_of_their_mean_size": 21.8}, "r²SCAN with spin–orbit coupling against r²SCAN": {"on_each_member's_sign": {"agree": 5, "disagree": 0}, "on_each_pair's_order": {"agree": 10, "disagree": 0}, "mean_difference": -0.016, "mean_absolute_difference_as_percent_of_the_mean_size": 6.4, "mean_absolute_difference_in_changes_between_members_as_percent_of_their_mean_size": 8.3}}}, {"quantity": "the mean weak-field Hall coefficient at 295 K, for equal relaxation times, in 1e-10 m³/C", "methods_and_checks": ["Plane-wave PAW DFT, on perfect crystals at zero pressure, some of which may really be disordered, or stable only at another pressure or temperature. The main method is r²SCAN. Every method takes the main one's 0 K lattice. The transport is semiclassical, and the scattering isn't calculated: all states are assumed to have equal times. The mean is a third of the Hall tensor's trace, and is negative for electrons. Our Hall coefficients missed their lab check, which was fixed beforehand for equal paths. In 15 nonmagnetic compounds at room temperature, two of them silicides and none an aluminide, the main method's differed from the measured ones by a median 59%, with one sign wrong, and 5 of 14 elements' signs were wrong too. For equal times the compounds' differed by 57%, with no sign wrong. With the phonons' own scattering they differed by 39%, with no sign wrong, in the 14 that gave a value. Most of the measurements are of films or were read off figures, and three doubtful ones were left out. Other studies of three of our worst misses, which we looked for only afterwards, differ from those used by up to tenfold and lie nearer to ours, so these figures may overstate our errors up to twofold."], "members": [{"member": "NbNi3 (Pmmn)", "note": "In HSE06 the program warned of a possible lower state, with a gap or unpaired spins, though true metals can get that warning too. None was searched for. For a field along at least one axis, the Hall coefficient's sign depends on the scattering. In r²SCAN its ρλ differs 2.2-fold between directions, so a polycrystal's Hall coefficient can lie far from this mean.", "r²SCAN": 5.1, "PBEsol": 5.03, "LAK": 5.22, "HSE06": 3.9, "r²SCAN with spin–orbit coupling": 5.47}, {"member": "MoNi3 (Pmmn)", "note": "In HSE06 the program warned of a possible lower state, with a gap or unpaired spins, though true metals can get that warning too. None was searched for. For a field along at least one axis, the Hall coefficient's sign depends on the scattering. In r²SCAN its ρλ differs 6-fold between directions, so a polycrystal's Hall coefficient can lie far from this mean.", "r²SCAN": 1.82, "PBEsol": 1.88, "LAK": 1.83, "HSE06": 1.28, "r²SCAN with spin–orbit coupling": 1.93}, {"member": "Ni3Sn (Pmmn)", "note": "In HSE06 the program warned of a possible lower state, with a gap or unpaired spins, though true metals can get that warning too. None was searched for. The mean Hall coefficient's sign depends on the scattering: r²SCAN's for equal paths is the opposite of that for equal times and the phonons' own scattering in r²SCAN, and so may be wrong. In r²SCAN its bands' parts of the mean Hall coefficient for equal paths nearly cancel, so unequal scattering could change even its sign.", "r²SCAN": 0.141, "PBEsol": 0.114, "LAK": 0.181, "HSE06": 0.12, "r²SCAN with spin–orbit coupling": 0.224}, {"member": "Ni3Sb (Pmmn)", "note": "In HSE06 the program warned of a possible lower state, with a gap or unpaired spins, though true metals can get that warning too. None was searched for. In r²SCAN its bands' parts of the mean Hall coefficient for equal paths nearly cancel, so unequal scattering could change even its sign.", "r²SCAN": 0.394, "PBEsol": 0.352, "LAK": 0.451, "HSE06": 0.461, "r²SCAN with spin–orbit coupling": 0.448}, {"member": "TaNi3 (Pmmn)", "note": "In HSE06 the program warned of a possible lower state, with a gap or unpaired spins, though true metals can get that warning too. None was searched for. In r²SCAN its ρλ differs 2.5-fold between directions, so a polycrystal's Hall coefficient can lie far from this mean.", "r²SCAN": 4.16, "PBEsol": 4.21, "LAK": 3.88, "HSE06": 3.0, "r²SCAN with spin–orbit coupling": 4.74}], "agreement": {"margin": 0.05, "all methods": {"on_each_member's_sign": {"agree": 5, "disagree": 0}, "on_each_pair's_order": {"agree": 10, "disagree": 0}}, "PBEsol against r²SCAN": {"on_each_member's_sign": {"agree": 5, "disagree": 0}, "on_each_pair's_order": {"agree": 10, "disagree": 0}, "mean_difference": -0.0058, "mean_absolute_difference_as_percent_of_the_mean_size": 2.1, "mean_absolute_difference_in_changes_between_members_as_percent_of_their_mean_size": 2.6}, "LAK against r²SCAN": {"on_each_member's_sign": {"agree": 5, "disagree": 0}, "on_each_pair's_order": {"agree": 10, "disagree": 0}, "mean_difference": -0.0106, "mean_absolute_difference_as_percent_of_the_mean_size": 4.4, "mean_absolute_difference_in_changes_between_members_as_percent_of_their_mean_size": 6.2}, "HSE06 against r²SCAN": {"on_each_member's_sign": {"agree": 5, "disagree": 0}, "on_each_pair's_order": {"agree": 10, "disagree": 0}, "mean_difference": -0.571, "mean_absolute_difference_as_percent_of_the_mean_size": 25.7, "mean_absolute_difference_in_changes_between_members_as_percent_of_their_mean_size": 26.8}, "r²SCAN with spin–orbit coupling against r²SCAN": {"on_each_member's_sign": {"agree": 5, "disagree": 0}, "on_each_pair's_order": {"agree": 10, "disagree": 0}, "mean_difference": 0.239, "mean_absolute_difference_as_percent_of_the_mean_size": 10.3, "mean_absolute_difference_in_changes_between_members_as_percent_of_their_mean_size": 9.8}}}, {"quantity": "the mean weak-field Hall coefficient at 295 K, for the phonons' own scattering, in 1e-10 m³/C", "methods_and_checks": ["Plane-wave PAW DFT, on perfect crystals at zero pressure, some of which may really be disordered, or stable only at another pressure or temperature. The main method is r²SCAN. The linearised Boltzmann equation was solved at 295 K, at each functional's own 0 K lattice and without spin–orbit coupling, with harmonic phonons and their couplings from density-functional perturbation theory. It leaves out thermal expansion, anharmonicity, defects and all other scattering. The mean is a third of the Hall tensor's trace, and is negative for electrons. Our Hall coefficients missed their lab check, which was fixed beforehand for equal paths. In 15 nonmagnetic compounds at room temperature, two of them silicides and none an aluminide, the main method's differed from the measured ones by a median 59%, with one sign wrong, and 5 of 14 elements' signs were wrong too. For equal times the compounds' differed by 57%, with no sign wrong. With the phonons' own scattering they differed by 39%, with no sign wrong, in the 14 that gave a value. Most of the measurements are of films or were read off figures, and three doubtful ones were left out. Other studies of three of our worst misses, which we looked for only afterwards, differ from those used by up to tenfold and lie nearer to ours, so these figures may overstate our errors up to twofold."], "members": [{"member": "NbNi3 (Pmmn)", "note": "In HSE06 the program warned of a possible lower state, with a gap or unpaired spins, though true metals can get that warning too. None was searched for. In r²SCAN its ρλ differs 2.2-fold between directions, so a polycrystal's Hall coefficient can lie far from this mean.", "r²SCAN": 5.35}, {"member": "MoNi3 (Pmmn)", "note": "In HSE06 the program warned of a possible lower state, with a gap or unpaired spins, though true metals can get that warning too. None was searched for. In r²SCAN its ρλ differs 6-fold between directions, so a polycrystal's Hall coefficient can lie far from this mean.", "r²SCAN": 1.18}, {"member": "Ni3Sn (Pmmn)", "note": "In HSE06 the program warned of a possible lower state, with a gap or unpaired spins, though true metals can get that warning too. None was searched for.", "r²SCAN": 0.148}, {"member": "TaNi3 (Pmmn)", "note": "In HSE06 the program warned of a possible lower state, with a gap or unpaired spins, though true metals can get that warning too. None was searched for. In r²SCAN its ρλ differs 2.5-fold between directions, so a polycrystal's Hall coefficient can lie far from this mean.", "r²SCAN": 4.09}]}, {"quantity": "the transverse magnetoresistance at 295 K, in 10 T and for a path of 10 nm, in %", "methods_and_checks": ["Plane-wave PAW DFT, on perfect crystals at zero pressure, some of which may really be disordered, or stable only at another pressure or temperature. The main method is r²SCAN. Every method takes the main one's 0 K lattice. The transport is semiclassical, and the scattering isn't calculated: all states are assumed to have equal paths. It's a mean over three axes at right angles, and has no lab check."], "members": [{"member": "NbNi3 (Pmmn)", "note": "In HSE06 the program warned of a possible lower state, with a gap or unpaired spins, though true metals can get that warning too. None was searched for.", "r²SCAN": 1.0, "PBEsol": 0.98, "LAK": 0.99, "HSE06": 0.91, "r²SCAN with spin–orbit coupling": 1.2}, {"member": "MoNi3 (Pmmn)", "note": "In HSE06 the program warned of a possible lower state, with a gap or unpaired spins, though true metals can get that warning too. None was searched for.", "r²SCAN": 0.97, "PBEsol": 0.99, "LAK": 0.92, "HSE06": 0.75, "r²SCAN with spin–orbit coupling": 1.5}, {"member": "Ni3Sn (Pmmn)", "note": "In HSE06 the program warned of a possible lower state, with a gap or unpaired spins, though true metals can get that warning too. None was searched for.", "r²SCAN": 1.2, "PBEsol": 1.2, "LAK": 1.2, "HSE06": 1.3, "r²SCAN with spin–orbit coupling": 1.4}, {"member": "Ni3Sb (Pmmn)", "note": "In HSE06 the program warned of a possible lower state, with a gap or unpaired spins, though true metals can get that warning too. None was searched for.", "r²SCAN": 1.4, "PBEsol": 1.3, "LAK": 1.4, "HSE06": 1.6, "r²SCAN with spin–orbit coupling": 1.6}, {"member": "TaNi3 (Pmmn)", "note": "In HSE06 the program warned of a possible lower state, with a gap or unpaired spins, though true metals can get that warning too. None was searched for.", "r²SCAN": 0.97, "PBEsol": 1.0, "LAK": 0.89, "HSE06": 0.93, "r²SCAN with spin–orbit coupling": 1.0}], "agreement": {"margin": 0.01, "all methods": {"on_each_member's_sign": {"agree": 5, "disagree": 0}, "on_each_pair's_order": {"agree": 6, "disagree": 4}}, "PBEsol against r²SCAN": {"on_each_member's_sign": {"agree": 5, "disagree": 0}, "on_each_pair's_order": {"agree": 7, "disagree": 1, "too_close_to_tell": 2}, "mean_difference": -0.014, "mean_absolute_difference_as_percent_of_the_mean_size": 3.1, "mean_absolute_difference_in_changes_between_members_as_percent_of_their_mean_size": 27.5}, "LAK against r²SCAN": {"on_each_member's_sign": {"agree": 5, "disagree": 0}, "on_each_pair's_order": {"agree": 9, "disagree": 0, "too_close_to_tell": 1}, "mean_difference": -0.028, "mean_absolute_difference_as_percent_of_the_mean_size": 2.5, "mean_absolute_difference_in_changes_between_members_as_percent_of_their_mean_size": 19.3}, "HSE06 against r²SCAN": {"on_each_member's_sign": {"agree": 5, "disagree": 0}, "on_each_pair's_order": {"agree": 8, "disagree": 1, "too_close_to_tell": 1}, "mean_difference": -0.01, "mean_absolute_difference_as_percent_of_the_mean_size": 11.7, "mean_absolute_difference_in_changes_between_members_as_percent_of_their_mean_size": 94.5}, "r²SCAN with spin–orbit coupling against r²SCAN": {"on_each_member's_sign": {"agree": 5, "disagree": 0}, "on_each_pair's_order": {"agree": 7, "disagree": 2, "too_close_to_tell": 1}, "mean_difference": 0.232, "mean_absolute_difference_as_percent_of_the_mean_size": 20.9, "mean_absolute_difference_in_changes_between_members_as_percent_of_their_mean_size": 91.7}}}]}